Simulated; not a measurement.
{"formula": "Ce3AmV4O16", "space_group": "P-4m2", "property": "relaxed structure and formation energy", "method": {"name": "r²SCAN+U (U = 1 eV on Ce and 1 eV on V)", "program": "dft", "known_error": "On oxides and halides of Ce and uranium in our tests, it missed measured formation enthalpies by 0.04 eV per atom on average."}, "notes": ["DFT took every step of the relaxation. No distortion of lower symmetry was looked for, except any that an order of spins or orbitals brings, so the crystal may be unstable against one.", "The values with spin–orbit coupling rest on a further run, with no atom moved and the spins started along c. All the others leave it out.", "The hull is built from a list of measured and predicted phases of these elements, in the same method. Most of those were relaxed by a learned potential and then loosely by DFT, which in a few left the potential's cell as it was.", "The energies of the metals with a U, and of O₂, F₂ and Cl₂, each have a shift that is fitted to measured formation enthalpies.", "The density takes Am's mass number as 243.", "The states at the Fermi level are averaged over about 0.1 eV.", "A label such as Ce1 counts that element's sites, in the structure's order.", "Our list of phases has no other structure of this formula, so none was compared.", "Nearly all the compounds of Am from which the hull is built are copies of like elements' compounds, so a missing competing phase is likelier than usual.", "A partly filled 5f shell has several states in r²SCAN, and a calculation can end in one that is up to 0.1 eV per atom above the lowest, with another gap and another ranking of the magnetic orders. In our tests against measurement, r²SCAN bound trivalent americium too weakly, by about 0.8 eV for each Am atom, and tetravalent by 0.4. So it can make americium divalent where it really isn't.", "The moments on americium are the spins alone, without the orbital moment. In trivalent americium, the usual kind, the orbital moment cancels the spin, so americium may really have no moment.", "Americium has no stable isotope, so this crystal is radioactive.", "The electrons with a U may settle in several states, and this is the lowest that a search found in this cell. The moment on Ce is the spin alone, without the orbital moment, which opposes the spin and is usually larger.", "The formation energy isn't corrected for spin–orbit coupling.", "r²SCAN+U can choose the wrong magnetic order, or give one to a crystal that really has none."], "caution": "Some of these results are doubtful; see the notes after them.", "values": {"formation_energy_eV_per_atom": -3.136, "energy_above_hull_meV_per_atom": 0, "band_gap_eV": 0.0, "states_at_fermi_level_per_eV_per_atom": 0.47, "unenhanced_sommerfeld_coefficient_mJ_per_K2_per_mol_of_atoms": 1.11, "density_g_per_cm3": 5.3, "volume_Å3_per_atom": 14.68, "magnetic_order": "ferromagnetic", "kind_of_order_is_decided_in_this_method": false, "net_moment_μB_per_formula_unit": 9.0, "band_gap_with_spin_orbit_eV": 0.0, "states_at_fermi_level_with_spin_orbit_per_eV_per_atom": 0.44, "dimensions_of_bonding": 3, "is_polar": false, "nearest_neighbours_Å": {"V–O": 1.71, "Am–O": 2.42, "Ce–O": 2.42}, "neighbours": {"Ce1 and Ce2": "8 O at 2.42 to 2.52 Å [distorted CeO₈ triangular dodecahedron]", "Am": "8 O (4 at 2.42 and 4 at 2.52 Å) [distorted AmO₈ triangular dodecahedron]", "V1, V2 and V3": "4 O at 1.71 to 1.72 Å [VO₄ tetrahedron, angles 100 to 114°]", "O1 and O2": "1 V at 1.71 to 1.72 Å and 2 Ce at 2.43 to 2.52 Å", "O3 and O4": "1 V at 1.71 Å, 1 Am at 2.42 to 2.52 Å and 1 Ce at 2.42 to 2.52 Å"}, "shortest_distances_of_other_pairs_Å": {"Ce–V": 3.24, "Am–V": 3.24}, "lowest_mixture_of_other_formulas": [{"formula": "CeVO4", "space_group": "I4_1/amd", "share_of_atoms": 0.75, "formation_energy_eV_per_atom": -3.202}, {"formula": "AmVO4", "space_group": "Fddd", "share_of_atoms": 0.25, "formation_energy_eV_per_atom": -2.939, "structure_is_by_analogy": true}], "energy_above_that_mixture_meV_per_atom": 0}, "structure": {"cell": {"a": 7.37, "c": 6.485}, "sites": [["Ce", "1a", 0, 0, 0], ["Ce", "2g", 0, 0.5, 0.2495], ["Am", "1c", 0.5, 0.5, 0.5], ["V", "1b", 0.5, 0.5, 0], ["V", "1d", 0, 0, 0.5], ["V", "2g", 0, 0.5, 0.7487], ["O", "4j", 0.1786, 0, 0.6684], ["O", "4j", 0.3211, 0, 0.0821], ["O", "4k", 0.1794, 0.5, 0.581], ["O", "4k", 0.3208, 0.5, 0.1683]], "relaxed_in": "r²SCAN+U (U = 1 eV on Ce and 1 eV on V)", "before_relaxation": {"source": "a guess, made by putting other elements into another crystal's structure, with its cell estimated from like compounds, by learned potentials and a fit to DFT's volumes", "space_group": "P-4m2", "cell": {"a": 7.353, "c": 6.447}, "sites": [["Ce", "1a", 0, 0, 0], ["Ce", "2g", 0, 0.5, 0.2498], ["Am", "1c", 0.5, 0.5, 0.5], ["V", "1b", 0.5, 0.5, 0], ["V", "1d", 0, 0, 0.5], ["V", "2g", 0, 0.5, 0.7489], ["O", "4j", 0.1799, 0, 0.6708], ["O", "4j", 0.3188, 0, 0.0794], ["O", "4k", 0.1783, 0.5, 0.5783], ["O", "4k", 0.3172, 0.5, 0.1672]]}}, "notes_on_the_results": {"notes": ["Through its 8 O, Ce1 shares edges with 4 Ce and 2 V, and corners with 4 V. Through its 8 O, Ce2 shares edges with 2 Ce, 2 Am and 2 V, and corners with 4 V. Through its 8 O, Am shares edges with 4 Ce and 2 V, and corners with 4 V. Through its 4 O, V1 shares edges with 2 Am, and corners with 4 Ce. Through its 4 O, V2 shares edges with 2 Ce, and corners with 4 Ce. Through its 4 O, V3 shares edges with 2 Ce, and corners with 2 Ce and 2 Am.", "The formation energy is relative to Ce's fitted energy, distorted double hcp Am (antiferromagnetic in r²SCAN, unlike the real metal), V's fitted energy and O₂'s fitted energy.", "The relaxed crystal is itself among the listed phases, one built by analogy with a form of SrCe₃V₄O₁₆.", "The magnetic order is undecided, since the lowest states are too close to rank with confidence.", "A distortion to a lower symmetry shifts atoms by up to 0.01 Å, which is averaged out in the structure that is given.", "Occupations of the f and d shells' natural orbitals, out of 1 for each spin, with U = 1 eV on Ce and 1 eV on V: Ce1, majority 0.94, 0.03 × 2, 0.02 × 2, 0.01 × 2 and minority 0.02 × 3, 0.01 × 4; Ce2, majority 0.93, 0.03 × 2, 0.02 × 2, 0.01 × 2 and minority 0.02 × 3, 0.01 × 4; V1, majority 0.35 × 2, 0.34, 0.30, 0.29 and minority 0.35 × 2, 0.33, 0.28 × 2; V2, majority 0.35 × 2, 0.33, 0.31, 0.29 and minority 0.35 × 2, 0.33, 0.28 × 2. Other sites are left out.", "Any gap is under 0.05 eV. Its Fermi level lies about 0.2 eV above a gap of about 0.4 eV, with 3 electrons between them for every 24 atoms, and less than 0.1 eV below a gap of about 0.4 eV, with 1 hole between them for every 24 atoms. r²SCAN puts the filled 5f levels of americium too high and the empty ones too low, which can close a gap, and then makes its magnetic order unreliable.", "The crystal comes out as a metal with its U, which suits insulators: a U favours moments, and an order of charges or orbitals that would open a gap can be missed."]}, "run_times": {"relaxation_and_ground_state": ["r²SCAN+U single point, 19 runs (24 atoms, spin-polarised): from 4.0 min (48 k-points, light settings) to 23 min (36 k-points, light settings) on 4 vCPUs (Intel Xeon), summing to 2.6 h.", "r²SCAN+U single point, 14 runs (spin-polarised): from 64 s (48 atoms, 36 k-points, light settings) to 37 min (48 atoms, 3×3×3 k-mesh, light settings) on 16 vCPUs, summing to 1.7 h.", "r²SCAN+U single point (24 atoms, 250 k-points, spin-polarised): 33 min on 32 vCPUs (Intel Xeon).", "r²SCAN+U search for the lowest filling of the orbitals, 2 runs (spin-polarised, light settings): 7.5 min (48 atoms, 4 k-points) and 11 min (24 atoms, 8 k-points) on 4 vCPUs (Intel Xeon).", "r²SCAN+U relaxation, 7 runs (spin-polarised): from 3.6 min (24 atoms, 108 k-points, 7 steps) to 1.7 h (48 atoms, 128 k-points, 4 steps) on 16 vCPUs, summing to 4.3 h.", "r²SCAN+U single point, with its SCF unconverged (24 atoms, 48 k-points, spin-polarised, light settings): 11 min on 4 vCPUs (Intel Xeon).", "r²SCAN+U single point, with its SCF unconverged (24 atoms, 250 k-points, spin-polarised): 22 min on 16 vCPUs (Intel Xeon).", "r²SCAN+U single point with band energies, with its SCF unconverged, 2 runs (24 atoms, 250 k-points, spin-polarised): 7.5 min (bands at 27 k-points) and 25 min (bands at 187 k-points) on 16 vCPUs.", "r²SCAN+U single point with band energies, 2 runs (24 atoms, 250 k-points, spin-polarised): 18 min (bands at 187 k-points) and 19 min (bands at 27 k-points) on 16 vCPUs (Intel Xeon).", "r²SCAN+U single point with density of states (24 atoms, 54 k-points, 432-point k-mesh for the density of states, spin-polarised): 14 min on 16 vCPUs (Intel Xeon).", "r²SCAN+U+SOC single point with density of states (24 atoms, 54 k-points, 432-point k-mesh for the density of states): 75 min on 16 vCPUs (Intel Xeon).", "Together these used 174 vCPU-hours."]}}